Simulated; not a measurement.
{"formula": "EuI2", "space_group": "P2_1/c", "property": "orbital make-up of the electronic states", "method": {"name": "r²SCAN+rVV10, with Löwdin's projections of the states", "program": "our DFT code", "known_error": "In our tests on 61 crystals, our DFT code and VASP agreed within 0.05 eV on a centre and 1 point on a share nine times in ten, but another choice of orbitals often changes a share by 10 to 60% of itself, and typically moves a centre by 0.1 eV, or by 0.3 for an early metal's d and 0.7 for a metal's p."}, "notes": ["Our DFT code projects the states on free atoms' orbitals, made orthogonal by Löwdin's method, and our own script averages over energy, so counts and shares are approximate.", "A shell's centre is the mean energy of the middle 80% of its filled states, over all its element's atoms, and its marks are the means around their 10% and 90% points. Its count includes its share of the bonds, so a formally empty shell has one too.", "Energies are from the valence-band top, and states are counted down to −12 eV, or −17 for Eu 5d and I 5p. A shell may have gaps between its marks, so its centre is a mean and needn't be a level. Weight in a distant band can pull a mark far out, and the centre too.", "The shares of the highest filled and the lowest empty state are means over any states that are degenerate with them. Those within 0.3 eV can differ, since a flatter band nearby can outweigh that state.", "The rest of the states lies in shells that aren't named, such as most elements' outer s, or in no orbital, as between the atoms. Most metals' empty p shells aren't projected on, so their neighbours' counts and shares take in part of that weight.", "The d shell of Eu is wide enough to take in part of the neighbours' states, so its weight in the filled states can be too high.", "These states are calculated without spin–orbit coupling, which would split Eu 4f and I 5p.", "The remaining notes are on the crystal's structure and ground state.", "r²SCAN can make the volume of a compound of divalent Eu 5% too small.", "r²SCAN puts europium's filled 4f states too high, so the real gap may be much wider than r²SCAN's.", "With spin–orbit coupling a gap in r²SCAN+rVV10 is usually too narrow, so it needn't be nearer the real one than the gap without.", "r²SCAN+rVV10 can choose the wrong magnetic order, or give one to a crystal that really has none."], "structure": {"cell": {"a": 7.501, "b": 8.219, "c": 7.823, "beta": 97.83}, "sites": [["Eu", "4e", 0.2106, 0.055, 0.3079], ["I", "4e", 0.0816, 0.7266, 0.5033], ["I", "4e", 0.4008, 0.1072, 0.7172]], "relaxed_in": "r²SCAN+rVV10", "starting_structure": "a measured one from the Crystallography Open Database"}, "values": {"filled_shells": {"Eu 5d": {"electrons_per_atom": 1.3, "centre_eV": null, "lower_mark_eV": null, "upper_mark_eV": -3.0}, "Eu 4f": {"electrons_per_atom": 7.0, "centre_eV": -0.09, "lower_mark_eV": -0.1, "upper_mark_eV": 0.0}, "I 5p": {"electrons_per_atom": 5.3, "centre_eV": -3.68, "lower_mark_eV": -4.9, "upper_mark_eV": -2.7}}, "shares_within_0.3_eV_of_the_valence_band_top_percent": {"Eu 4f": 99, "I 5p": 1}, "shares_within_0.3_eV_of_the_conduction_band_bottom_percent": {"Eu 5d": 82, "I 5p": 5, "Eu 4f": 1, "the rest": 12}, "shares_of_the_highest_filled_state_percent": {"Eu 4f": 96, "I 5p": 4}, "shares_of_the_lowest_empty_state_percent": {"Eu 5d": 88, "I 5p": 2, "the rest": 9}, "other_spins_edge_below_the_valence_band_top_eV": 2.35, "other_spins_edge_above_the_conduction_band_bottom_eV": 0.61, "top_and_bottom_have_opposite_spins": false}, "ground_state": {"method": "r²SCAN+rVV10", "program": "our DFT code", "energy_above_hull_meV_per_atom": 0, "magnetic_order": "ferromagnetic"}, "notes_on_the_results": {"notes": ["Part of Eu 5d lies far down, among the s bands, which pull its lower mark down to −13.7 eV, and can pull its centre too, which comes out at −5.45 eV, so neither is given as a value."]}, "run_times": {"this_property": ["Our DFT code, r²SCAN+rVV10 single point with density of states (12 atoms, 48 k-points, 392-point k-mesh for the density of states, spin-polarised): 2.2 min on 16 vCPUs (AMD EPYC)."]}}